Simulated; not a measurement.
{"formula": "Pt3Si", "space_group": "C2/m", "property": "Seebeck coefficient against doping and temperature", "of": {"carriers": "holes"}, "method": {"name": "Boltzmann equation at a constant relaxation time, on r²SCAN's bands with spin–orbit coupling", "program": "The DFT code and BoltzTraP2 26.3.1", "known_error": "In our tests on six undoped semimetals at 300 K, it had the wrong sign in four, and missed the measured coefficients by 9 to 177 μV/K. In later tests with the DFT code on ScAs and WSi₂, whose bands overlap by over 1 eV, it had the right signs, and missed their small coefficients by up to 7 μV/K. Our only test on a doped crystal whose bands overlap by over 0.1 eV in r²SCAN was Cu₃SbSe₄, which is really a semiconductor, and there it missed measured coefficients by up to 340 μV/K."}, "notes": ["BoltzTraP2 interpolated the bands from 629 k-points that symmetry leaves distinct, and misses further points near the edges by about 9 meV.", "Each mass is that of one parabolic band with as many holes and the same conductivity or Seebeck coefficient. Those are of the holes alone, and count the undoped crystal's own among them.", "The values without an axis are for grains of all orientations side by side. In so low a symmetry the axes are the conductivity's principal ones, which are found anew at each doping and temperature.", "While one sign of carrier conducts, the coefficient depends on how the relaxation time changes with energy, and not on its length. The second set of values has scattering in proportion to the density of states, which in doped crystals missed measurements by more, nearly always falling short, and sometimes had the wrong sign. Among undoped semimetals it had the measured sign in CoSi, NbP, NbAs, TaAs and ScAs, but on r²SCAN's bands not in Fe₂VAl.", "Doping only moves the Fermi level in the static crystal's bands, which is crude at 10²¹ per cm³. Phonon drag and polarons are left out, and whether the crystal can be so doped or so heated isn't calculated."], "caution": "Some of these results are doubtful; see the notes after them.", "structure": {"cell": {"a": 7.685, "b": 7.859, "c": 5.39, "beta": 132.98}, "sites": [["Pt", "4g", 0, 0.1827, 0], ["Pt", "4h", 0, 0.2741, 0.5], ["Pt", "4i", 0.2848, 0, 0.6418], ["Si", "4i", 0.2879, 0, 0.0794]], "relaxed_in": "r²SCAN", "starting_structure": "a calculated one from the Materials Project"}, "values": {"net_doping_per_cm3": [1e+18, 1e+19, 1e+20, 1e+21], "seebeck_coefficient_microvolt_per_K": {"300 K": [7, 8, 11, 30], "600 K": [13, 13, 17, 45], "900 K": [9, 10, 13, 41]}, "seebeck_coefficient_with_scattering_by_density_of_states_microvolt_per_K": {"300 K": [-9, -9, -10, -6], "600 K": [-10, -10, -10, -12], "900 K": [-11, -11, -11, -15]}, "seebeck_coefficient_by_axis_microvolt_per_K": {"best conducting": {"300 K": [0, 1, 3, 20], "600 K": [0, 0, 4, 28], "900 K": [-7, -7, -3, 23]}, "second": {"300 K": [10, 11, 15, 35], "600 K": [18, 19, 23, 53], "900 K": [17, 17, 21, 50]}, "third": {"300 K": [17, 17, 21, 39], "600 K": [29, 29, 34, 58], "900 K": [27, 28, 32, 57]}}, "conductivity_over_relaxation_time_1e18_per_ohm_m_s": {"300 K": [67, 67, 68, 88], "600 K": [76, 76, 76, 91], "900 K": [87, 87, 88, 97]}, "conductivity_over_relaxation_time_by_axis_1e18_per_ohm_m_s": {"best conducting": {"300 K": [90, 90, 91, 100], "600 K": [99, 99, 99, 110], "900 K": [110, 110, 110, 120]}, "second": {"300 K": [62, 62, 63, 86], "600 K": [71, 71, 72, 90], "900 K": [84, 84, 84, 96]}, "third": {"300 K": [49, 49, 51, 74], "600 K": [57, 57, 58, 76], "900 K": [67, 67, 68, 80]}}, "undoped_seebeck_coefficient_microvolt_per_K": {"300 K": 7, "600 K": 13, "900 K": 9}, "undoped_seebeck_coefficient_with_scattering_by_density_of_states_microvolt_per_K": {"300 K": -9, "600 K": -10, "900 K": -11}, "undoped_seebeck_coefficient_by_axis_microvolt_per_K": {"best conducting": {"300 K": 0, "600 K": 0, "900 K": -7}, "second": {"300 K": 10, "600 K": 18, "900 K": 17}, "third": {"300 K": 17, "600 K": 29, "900 K": 27}}, "undoped_conductivity_over_relaxation_time_1e18_per_ohm_m_s": {"300 K": 67, "600 K": 76, "900 K": 87}, "undoped_conductivity_over_relaxation_time_by_axis_1e18_per_ohm_m_s": {"best conducting": {"300 K": 90, "600 K": 99, "900 K": 110}, "second": {"300 K": 62, "600 K": 71, "900 K": 84}, "third": {"300 K": 49, "600 K": 57, "900 K": 67}}, "undoped_carriers_of_each_sign_per_cm3": {"300 K": 5.2e+20, "600 K": 6.3e+20, "900 K": 8.3e+20}, "fermi_level_below_the_valence_band_top_eV": {"300 K": [0.22, 0.22, 0.23, 0.32], "600 K": [0.21, 0.21, 0.22, 0.3], "900 K": [0.21, 0.21, 0.21, 0.28]}, "conductivity_mass_in_electron_masses": {"300 K": [0.43, 0.43, 0.43, 0.49], "600 K": [0.47, 0.47, 0.47, 0.53], "900 K": [0.54, 0.55, 0.55, 0.61]}, "seebeck_mass_in_electron_masses": {"300 K": [1.3, 1.3, 1.4, 2.0], "600 K": [1.5, 1.6, 1.6, 1.9], "900 K": [1.7, 1.7, 1.7, 1.9]}, "highest_power_factor_over_relaxation_time_1e10_W_per_m_K2_s": {"300 K": 8.1, "600 K": 18, "900 K": 16}, "doping_at_that_power_factor_per_cm3": {"300 K": 1e+21, "600 K": 1e+21, "900 K": 1e+21}, "seebeck_coefficient_at_that_power_factor_microvolt_per_K": {"300 K": 30, "600 K": 45, "900 K": 41}, "overlap_of_these_bands_eV": 0.51}, "ground_state": {"method": "r²SCAN", "program": "dft", "energy_above_hull_meV_per_atom": 72, "magnetic_order": "none"}, "notes_on_the_results": {"notes": ["The undoped crystal's own electrons and holes change the coefficient by 10 μV/K or more up to 10²¹ per cm³ at 300 K, up to 10²¹ at 600 K and up to 10²¹ at 900 K, and the second set's often at heavier doping and lower temperature too. Those values hang on the overlap, and on giving electrons and holes the same relaxation time.", "The bands have an overlap of 0.51 eV, against an overlap of 0.63 eV without spin–orbit coupling. A narrow gap or an overlap can change much with the method, and these results with it.", "Within 0.3 eV of their top, the valence bands have maxima at a point near k = (0.44, 0.54, 0.03) (4 valleys), at a point near k = (0, 0.21, 0) (2 valleys, 0.17 eV lower) and at the zone-boundary point k = (0.5, 0.5, −0.5) (2 valleys, 0.24 eV lower). Here k is in the reciprocal axes of the conventional cell. Valleys with a barrier of under 15 meV between them count as one.", "If the real crystal has a gap, even HSE06 may leave it too narrow or closed, since the structure was relaxed without one, which can move the bonds that set it.", "The undoped values hang on the overlap, and the coefficient above all on the assumption that electrons and holes have the same relaxation time. At 300, 600 and 900 K the two sets disagree even in its sign, so the bands alone don't settle it.", "The highest power factor is sought among the dopings of 10¹⁷ to 10²¹ per cm³ that give the coefficient the carriers' own sign, and leave the Fermi level within 0.5 eV of the overlap. At 300, 600 and 900 K it is still rising at one of those limits. At 300, 600 and 900 K its coefficient is under 100 μV/K in size, so the carriers' own conduction of heat would leave a poor thermoelectric."]}, "run_times": {"this_property": ["r²SCAN+SOC single point with band energies, 3 runs (8 atoms, 432 k-points): from 30 s (bands at 266 k-points) to 42 s (bands at 303 k-points) on 16 vCPUs (AMD EPYC), summing to 1.8 min.", "BoltzTraP2, band interpolation and Boltzmann transport (8 atoms, 8 bands, 629 irreducible k-points): 11 s on 4 vCPUs (AMD EPYC).", "BoltzTraP2, band interpolation and search for valleys (8 atoms, 8 bands, 629 irreducible k-points): 7 s on 4 vCPUs (AMD EPYC).", "Together these used 30 vCPU-minutes."]}}